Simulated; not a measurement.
{"formula": "S2I2O11", "space_group": "P2_1/c", "property": "relaxed structure and formation energy", "method": {"name": "r²SCAN+rVV10", "program": "dft", "known_error": "On crystals of molecules or chains in our tests, it missed measured formation enthalpies by 0.07 eV per atom and volumes by 3% on average. Its competing phases and elements may have used any of our builds. Put on one zero, their energies agreed within 0.13 meV per atom in nine of ten, but about one magnetic run in fifty ended in another state."}, "notes": ["A learned potential took the relaxation's first steps, and DFT finished it. No distortion of lower symmetry was looked for, except any that an order of spins or orbitals brings, so the crystal may be unstable against one.", "The values with spin–orbit coupling rest on a further run, with no atom moved. All the others leave it out.", "The hull is built from a list of measured and predicted phases of these elements, in the same method. Most of those were relaxed by a learned potential and then loosely by DFT, which in a few left the potential's cell as it was.", "A label such as S1 counts that element's sites, in the structure's order.", "The gap in r²SCAN+rVV10 is typically 20 to 30% too narrow, by our tests."], "values": {"formation_energy_eV_per_atom": -0.808, "energy_above_hull_meV_per_atom": 0, "cohesive_energy_eV_per_atom": 3.5, "band_gap_eV": 3.31, "gap_is_direct": true, "least_direct_gap_eV": 3.31, "density_g_per_cm3": 4.02, "volume_Å3_per_atom": 13.59, "magnetic_order": "none", "formation_energy_with_spin_orbit_eV_per_atom": -0.8, "band_gap_with_spin_orbit_eV": 3.25, "least_direct_gap_with_spin_orbit_eV": 3.25, "dimensions_of_bonding": 1, "is_polar": false, "nearest_neighbours_Å": {"S–O": 1.43, "I–O": 1.75}, "neighbours": {"S1 and S2": "4 O at 1.43 to 1.64 Å", "I1 and I2": "4 O (3 at 1.75 to 2.01 and 1 at 2.26 Å)", "O1 and O11": "1 I at 1.75 to 1.76 Å", "O2 and O9": "1 S at 1.48 to 1.49 Å and 1 I at 2.26 Å (S–O–I 127 to 128°)", "O3, O4, O7 and O10": "1 S at 1.43 to 1.45 Å", "O5 and O8": "2 I at 1.92 to 2.01 Å (102° apart)", "O6": "2 S at 1.62 and 1.64 Å (122° apart)"}, "lowest_mixture_of_other_formulas": [{"formula": "S4I2O15", "space_group": "P1", "share_of_atoms": 0.7, "formation_energy_eV_per_atom": -1.007, "structure_is_from": "the Materials Project"}, {"formula": "I2O5", "space_group": "P2_1/c", "share_of_atoms": 0.233, "formation_energy_eV_per_atom": -0.289, "structure_is_from": "the Materials Project"}, {"formula": "O2", "space_group": "C2/m", "share_of_atoms": 0.067, "formation_energy_eV_per_atom": -0.068, "structure_is_from": "the Materials Project"}], "energy_above_that_mixture_meV_per_atom": -31}, "structure": {"cell": {"a": 9.13, "b": 10.251, "c": 8.742, "beta": 94.48}, "sites": [["S", "4e", 0.1884, 0.1471, 0.2199], ["S", "4e", 0.3051, 0.0948, 0.7215], ["I", "4e", 0.111, 0.6686, 0.8827], ["I", "4e", 0.4187, 0.7149, 0.3822], ["O", "4e", 0.0781, 0.6669, 0.6832], ["O", "4e", 0.0838, 0.1984, 0.096], ["O", "4e", 0.1185, 0.0812, 0.3407], ["O", "4e", 0.1759, 0.027, 0.662], ["O", "4e", 0.2086, 0.6648, 0.4011], ["O", "4e", 0.2525, 0.2227, 0.8121], ["O", "4e", 0.3103, 0.0846, 0.1575], ["O", "4e", 0.3243, 0.6181, 0.8933], ["O", "4e", 0.3878, 0.1464, 0.5947], ["O", "4e", 0.3979, 0.0325, 0.8418], ["O", "4e", 0.4181, 0.7102, 0.1812]], "relaxed_in": "r²SCAN+rVV10", "before_relaxation": {"source": "a calculated one from the Materials Project", "space_group": "P2_1/c", "cell": {"a": 9.145, "b": 10.341, "c": 8.813, "beta": 94.41}, "sites": [["S", "4e", 0.189, 0.1535, 0.2224], ["S", "4e", 0.3046, 0.0912, 0.723], ["I", "4e", 0.1106, 0.6633, 0.8765], ["I", "4e", 0.4181, 0.7193, 0.3761], ["O", "4e", 0.0778, 0.6596, 0.6784], ["O", "4e", 0.0835, 0.2044, 0.1019], ["O", "4e", 0.1216, 0.0866, 0.3413], ["O", "4e", 0.1762, 0.0262, 0.6615], ["O", "4e", 0.2073, 0.6709, 0.3932], ["O", "4e", 0.2522, 0.2174, 0.8135], ["O", "4e", 0.3102, 0.0936, 0.1591], ["O", "4e", 0.3245, 0.6146, 0.8884], ["O", "4e", 0.3889, 0.1433, 0.6], ["O", "4e", 0.3944, 0.0274, 0.8411], ["O", "4e", 0.4181, 0.7146, 0.1765]]}}, "notes_on_the_results": {"notes": ["Through its 4 O, each S shares corners with 1 S (S–O–S 122°) and 1 I. Through its 4 O, each I shares an edge with 1 I, and a corner with 1 S.", "The strongest bonds, judged by their lengths, form chains, and the shortest contact between those is I–O at 2.57 Å.", "The formation energy is relative to orthorhombic S₈, solid I₂ and O₂ molecules.", "Another structure of this formula, one from the Materials Project in space group Pna2_1, lies 8 meV per atom above the crystal.", "The relaxed crystal is itself among the listed phases, one from the Materials Project, and the Materials Project or the COD lists a sample in its space group.", "No moments survive from a start with parallel spins.", "The band gap is direct, at a point near k = (0, 0.33, 0). The valence bands are as high at Γ, to within 0.01 eV. Here k is in the reciprocal axes of the conventional cell."]}, "run_times": {"relaxation_and_ground_state": ["The learned potential PET-MAD, first guess at the structure, which DFT may not use (60 atoms): 19 s on 4 vCPUs (AMD EPYC).", "r²SCAN+rVV10 single point, 2 runs (60 atoms): 55 s (8 k-points) and 2.3 min (16 k-points, spin-polarised) on 4 vCPUs (Intel Xeon).", "r²SCAN+rVV10 relaxation (60 atoms, 16 k-points, 12 steps): 7 s on one H100 GPU.", "r²SCAN+rVV10 relaxation (60 atoms, 54 k-points, 2 steps): 37 s on 16 vCPUs (Intel Xeon).", "r²SCAN+rVV10 single point with band energies, 2 runs (60 atoms, 16 k-points): 16 s (bands at 15 k-points) and 2.6 min (bands at 60 k-points) on 16 vCPUs.", "r²SCAN+rVV10+SOC single point with band energies (60 atoms, 8 k-points, bands at 14 k-points): 68 s on 16 vCPUs (Intel Xeon).", "Together these used 88 vCPU-minutes and 7 s of an H100."]}}